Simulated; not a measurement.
{"formula": "La5Au4Zn", "space_group": "P4/mmm", "property": "optical response and colour of a metal", "method": {"name": "r²SCAN", "program": "dft", "known_error": "In our tests on 21 metals, its reflectance near 633 nm missed the measured one by 4 percentage points in the median, but by 19 to 28 in copper, TiN and AuAl₂, and in an earlier test by 38 in VN."}, "notes": ["The spectrum is that of independent particles, without local fields or spin–orbit coupling. The free electrons' damping isn't calculated, but taken as 0.1 eV. The transitions between bands are smeared by 0.1 eV, and their lifetimes, which would smooth peaks and dips, are left out.", "A reflectance is a flat surface's at normal incidence, and the colour is that of its mirror reflection in daylight. They and ε are means over polarisations. The film is free-standing and has that mean ε, and the sunlight is AM1.5G. The sphere is far smaller than the wavelength, and a value for a range is a mean over photon energy. The dip is the lowest clear local minimum from 390 to 750 nm, and its place is only rough.", "r²SCAN puts the filled d bands of Au too high, so any transitions from them begin too low, in a true metal by some tenths of an eV. r²SCAN misplaces the f levels of La, so the transitions from or to them are unreliable.", "The lowest plasmon is taken as the first energy at which ε₁ rises through zero with an ε₂ under 2, or under 5 if that zero is sharp. The strongest peak of energy loss can lie far higher. Over 8 eV ε₁ often grazes zero, so the plasmon can be many eV wide, and another zero could have counted. Its energy hasn't been tested against measurement."], "structure": {"cell": {"a": 3.777, "c": 18.749}, "sites": [["La", "1a", 0, 0, 0], ["La", "2g", 0, 0, 0.2006], ["La", "2g", 0, 0, 0.4015], ["Au", "2h", 0.5, 0.5, 0.0998], ["Au", "2h", 0.5, 0.5, 0.3026], ["Zn", "1d", 0.5, 0.5, 0.5]], "relaxed_in": "r²SCAN", "starting_structure": "a calculated one from the Alexandria database"}, "values": {"unscreened_plasma_energy_of_free_electrons_eV": 4.56, "least_unscreened_plasma_energy_over_polarisations_eV": 3.9, "polarisation_of_plasmon_and_onset": "across c", "lowest_plasmon_eV": 11.79, "interband_onset_eV": null, "reflectance_percent": {"450 nm": 53, "550 nm": 67, "633 nm": 60, "650 nm": 59}, "permittivity_at_633_nm": {"ε1": -6.5, "ε2": 19}, "dip_in_reflectance": {"wavelength_nm": 720, "reflectance_percent": 57}, "interband_ε2": {"0.5 eV": 49, "0.75 eV": 37, "1 eV": 28, "1.25 eV": 22, "1.5 eV": 17, "2 eV": 19, "3 eV": 4.6, "5 eV": 9.1}, "plasmonic_quality_−ε1/ε2_at_633_nm": 0.34, "colour_CIELAB": {"L*": 84, "a*": -7, "b*": 11, "C*": 13}, "sunlight_absorbed_by_an_opaque_piece_percent": 37, "daylight_through_a_10_nm_film_percent": 30, "width_of_hyperbolic_range_eV": 0.0, "absorption_of_a_small_sphere_in_water_um2_per_um3": {"400 to 700 nm": 31, "700 to 1350 nm": 6.4}, "mean_interband_ε2_from_800_to_2500_nm": 29}, "ground_state": {"method": "r²SCAN", "program": "dft", "energy_above_hull_meV_per_atom": 49, "magnetic_order": "none"}, "notes_on_the_results": {"notes": ["The free electrons' plasma energy is 4.56 eV (4.9 across c and 3.9 along c). The plasmon is given for light polarised across c, where the crystal conducts best. That polarisation's ε₁ first rises through zero at 3.22 eV, but with an ε₂ of 4.5 that is too damped to count as a plasmon. With such a loss a zero counts only if its width is under a fifth of its energy, and this one's width is 1.13 eV. The lowest zero that is sharp, or has little loss, is the plasmon at 11.79 eV.", "Up to 8 eV, the mean ε₂ of the transitions between bands has a local peak of 12 at 4.8 eV. For light polarised across c, the ε₂ of the transitions between bands is already over 1 at 0.3 eV, the lowest energy that is looked at, so no onset is given. A clear window, in which it stays under 1 just above the plasmon, is looked for only where the plasmon lies under 5 eV.", "Between 0.5 and 5 eV, a small sphere of it in water absorbs with its most prominent peak at 2.99 eV, where its cross-section for each volume is 62 μm² per μm³ and ε is −2.1 + 4.7i. The sphere's plasmon needs ε₁ near −3.5 and a small ε₂.", "From 5.50 eV to 5.62 eV, ε₁ is negative for one polarisation and positive for another. But to count as hyperbolic it has to be larger in size than ε₂ in both, and no such range is 0.05 eV wide. Within that stretch it comes nearest at 5.56 eV, where ε is 0.12 + 7.1i across c and −0.14 + 6.8i along c."]}, "run_times": {"this_property": ["r²SCAN single point with independent-particle optics (10 atoms, 256 k-points, 128-point k-mesh for the optics, 210 bands, k·p interpolation between the k-points): 3.9 min on 4 vCPUs (AMD EPYC)."]}}